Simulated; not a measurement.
{"material": "WCoB", "space_group": "Pnma (62)", "method": "Plane-wave PAW DFT in our DFT code, on a perfect, fully ordered crystal, which may really be disordered, or stable only at another pressure or temperature. The main method, r²SCAN, relaxed it at 0 K within its space group, and searched its primitive cell for a lower electronic or magnetic state. Its Fermi surface is in r²SCAN, PBEsol, LAK (the meta-GGA of Lebeda, Aschebrock and Kümmel), HSE06 and r²SCAN with spin–orbit coupling, all from that structure and any moments, with no further search. Spin–orbit coupling is left out unless it's named. The interpolated bands were cut into sheets at a row of energies, for a thermal mean at 295 K, and Chambers's formula was summed over the electrons' semiclassical orbits on them, without magnetic breakdown. Except in any section on phonons, the scattering isn't calculated. Every state is assumed to have either the same mean free path λ or the same relaxation time, whose size then cancels from the weak-field Hall coefficient.", "definitions": "The Hall tensor R is that of E = (R B) × J, and is negative for electrons. Its mean is a third of its trace. The Hall density is 1/|eR|, from that mean, and counts the carriers only for a single round pocket. ρλ is the resistivity times an equal path, and its mean is that of the mean conductivity. The Hall mobility is the size of the mean R over the mean resistivity, so in an anisotropic metal it mixes directions. It's left out where the anisotropy is extreme, or puts it above the mobility for every choice of axes. The ballistic conductance is per area of the named plane. x lies along a, y in the plane of a and b, and z at right angles to both.", "tests": "Our tests, as shares of a Hall tensor's largest component (or of 0.5e-10 m³/C, if that is more), for assumed scattering: in the main method, finer meshes and sheets moved about 4,000 metals' tensors at 0 K by a median 0.3%, about one in 100 by over 10%, and the worst by 56%. Our own sum over the triangles stands in for the orbits where the usual sheets failed, where ρλ differs over tenfold between directions, or where the tensors at 0 and 295 K lie very far apart. In PBEsol, VASP with BoltzTraP2 repeated 131 cells of up to 8 atoms within a median 2.5% for equal paths and 5% for equal times, though a tenth were over about 20% off, and the worst 73%. The finer settings moved the mean transverse magnetoresistance at 100 T nm by a median 0.3% of itself and up to 20%, where it's over 0.001%. HSE06's k-mesh is twice as coarse as the others', and neither it nor the phonons' meshes were tested.", "lab_check": "Our Hall coefficients missed their lab check, which was fixed beforehand for equal paths. In 15 nonmagnetic compounds at room temperature, two of them silicides and none an aluminide, the main method's differed from the measured ones by a median 59%, with one sign wrong, and 5 of 14 elements' signs were wrong too. For equal times the compounds' differed by 57%, with no sign wrong. With the phonons' own scattering they differed by 39%, with no sign wrong, in the 14 that gave a value. Most of the measurements are of films or were read off figures, and three doubtful ones were left out. Other studies of three of our worst misses, which we looked for only afterwards, differ from those used by up to tenfold and lie nearer to ours, so these figures may overstate our errors up to twofold.", "series": ["Crystals in Pnma with 4 B, 4 Co and 4 X in the primitive cell: Hall coefficients"], "doubts": ["Some of these results are doubtful; see the notes after them."], "with_the_phonons'_scattering": "Its phonons weren't calculated, so its stability is unchecked too.", "Hall_coefficient_at_295_K_for_assumed_scattering_1e-10_m3_C": {"r²SCAN": {"equal_mean_free_paths": {"field along a": 5.16, "field along b": 5.79, "field along c": -9.01, "mean": 0.647}, "equal_relaxation_times": {"field along a": 6.55, "field along b": 9.09, "field along c": -15.7, "mean": -0.011}}, "PBEsol": {"equal_mean_free_paths": {"field along a": 6.3, "field along b": 6.37, "field along c": -7.64, "mean": 1.68}, "equal_relaxation_times": {"field along a": 5.88, "field along b": 6.97, "field along c": -16.5, "mean": -1.22}}, "LAK": {"equal_mean_free_paths": {"field along a": 4.37, "field along b": 5.78, "field along c": -11.3, "mean": -0.396}, "equal_relaxation_times": {"field along a": 5.65, "field along b": 8.15, "field along c": -15.8, "mean": -0.671}}, "HSE06": {"equal_mean_free_paths": {"field along a": 4.48, "field along b": 9.33, "field along c": -13.3, "mean": 0.155}, "equal_relaxation_times": {"field along a": 4.78, "field along b": 8.71, "field along c": -11.6, "mean": 0.625}}, "r²SCAN with spin–orbit coupling": {"equal_mean_free_paths": {"field along a": 1.53, "field along b": 9.06, "field along c": -8.32, "mean": 0.76}, "equal_relaxation_times": {"field along a": 3.99, "field along b": 9.7, "field along c": -16.6, "mean": -0.958}}}, "its_mean_for_equal_paths": {"sign": "The methods disagree on its sign.", "range_across_methods_1e-10_m3_C": 2.08, "as_percent_of_their_mean_size": 290.0, "equal_times_give_the_opposite_sign_in": ["PBEsol", "r²SCAN with spin–orbit coupling"]}, "by_band_in_r²SCAN_for_equal_paths": {"about": "The bands near the Fermi level, upwards in energy, but for those with next to no part. Two that a screw axis sticks together on a face of the zone count as one.", "bands": [{"percent_of_the_conductivity": 48.4, "part_of_the_mean_Hall_coefficient_1e-10_m3_C": 14.2}, {"percent_of_the_conductivity": 51.6, "part_of_the_mean_Hall_coefficient_1e-10_m3_C": -13.6}]}, "magnetoresistance": {"about": "The rise of the resistivity in a field, in % and to no finer than 0.001, for equal paths. It depends only on the field times the path. A mean is over fields and currents along x, y and z. These values have no lab check.", "transverse_mean": {"r²SCAN": {"100 T nm": 2.1, "1000 T nm": 58.0}, "PBEsol": {"100 T nm": 2.4, "1000 T nm": 67.0}, "LAK": {"100 T nm": 1.8, "1000 T nm": 50.0}, "HSE06": {"100 T nm": 1.2, "1000 T nm": 38.0}, "r²SCAN with spin–orbit coupling": {"100 T nm": 2.0, "1000 T nm": 57.0}}, "longitudinal_mean": {"r²SCAN": {"100 T nm": 0.63, "1000 T nm": 12.0}, "PBEsol": {"100 T nm": 0.79, "1000 T nm": 13.0}, "LAK": {"100 T nm": 0.5, "1000 T nm": 10.0}, "HSE06": {"100 T nm": 0.33, "1000 T nm": 7.7}, "r²SCAN with spin–orbit coupling": {"100 T nm": 0.38, "1000 T nm": 8.5}}, "in_r²SCAN_at_100_T_nm": {"field along x": {"current along x": 0.61, "current along y": 1.7, "current along z": 2.5}, "field along y": {"current along x": 1.6, "current along y": 0.51, "current along z": 1.7}, "field along z": {"current along x": 3.0, "current along y": 1.9, "current along z": 0.77}}}, "Fermi_surface": {"r²SCAN": {"rho_lambda_1e-16_ohm_m2": {"along a": 52.3, "along b": 26.9, "along c": 46.8, "mean": 38.7}, "mean_speed_1e5_m_s": 2.94, "ballistic_conductance_1e15_S_m2": {"(001)": 0.16, "(100)": 0.161, "(010)": 0.239, "(110)": 0.222, "(101)": 0.168, "(011)": 0.234, "(111)": 0.219}}, "PBEsol": {"rho_lambda_1e-16_ohm_m2": {"along a": 48.9, "along b": 27.3, "along c": 48.4, "mean": 38.6}, "mean_speed_1e5_m_s": 2.74, "ballistic_conductance_1e15_S_m2": {"(001)": 0.158, "(100)": 0.169, "(010)": 0.237, "(110)": 0.222, "(101)": 0.17, "(011)": 0.231, "(111)": 0.219}}, "LAK": {"rho_lambda_1e-16_ohm_m2": {"along a": 53.0, "along b": 27.1, "along c": 45.6, "mean": 38.6}, "mean_speed_1e5_m_s": 3.01, "ballistic_conductance_1e15_S_m2": {"(001)": 0.162, "(100)": 0.158, "(010)": 0.239, "(110)": 0.221, "(101)": 0.169, "(011)": 0.233, "(111)": 0.219}}, "HSE06": {"rho_lambda_1e-16_ohm_m2": {"along a": 47.1, "along b": 27.5, "along c": 43.8, "mean": 37.3}, "mean_speed_1e5_m_s": 4.09, "ballistic_conductance_1e15_S_m2": {"(001)": 0.17, "(100)": 0.172, "(010)": 0.239, "(110)": 0.226, "(101)": 0.178, "(011)": 0.234, "(111)": 0.222}}, "r²SCAN with spin–orbit coupling": {"rho_lambda_1e-16_ohm_m2": {"along a": 54.2, "along b": 28.3, "along c": 51.8, "mean": 41.0}, "mean_speed_1e5_m_s": 2.73, "ballistic_conductance_1e15_S_m2": {"(001)": 0.146, "(100)": 0.154, "(010)": 0.228, "(110)": 0.212, "(101)": 0.158, "(011)": 0.22, "(111)": 0.207}}}, "at_0_K": {"Hall_coefficient_1e-10_m3_C": {"r²SCAN": {"equal_mean_free_paths": {"field along a": 5.36, "field along b": 5.52, "field along c": -15.3, "mean": -1.49}, "equal_relaxation_times": {"field along a": 7.33, "field along b": 10.0, "field along c": -21.5, "mean": -1.39}}, "r²SCAN with spin–orbit coupling": {"equal_mean_free_paths": {"field along a": 1.72, "field along b": 9.8, "field along c": -13.7, "mean": -0.736}, "equal_relaxation_times": {"field along a": 4.69, "field along b": 11.5, "field along c": -20.6, "mean": -1.46}}}, "largest_change_of_a_component_with_finer_meshes_and_sheets_in_r²SCAN": {"equal_mean_free_paths": {"1e-10_m3_C": 0.019, "percent_of_the_largest_component": 0.1}, "equal_relaxation_times": {"1e-10_m3_C": 0.028, "percent_of_the_largest_component": 0.1}}}, "copper_calculated_likewise": {"Hall_coefficient_at_295_K_1e-10_m3_C": {"with_the_phonons'_scattering": {"r²SCAN": -0.399, "PBEsol": -0.389, "RPBE": -0.477}, "equal_mean_free_paths": {"r²SCAN": -0.357, "PBEsol": -0.358, "LAK": -0.35, "HSE06": -0.375}, "equal_relaxation_times": {"r²SCAN": -0.452, "PBEsol": -0.453, "LAK": -0.444, "HSE06": -0.472}}, "transverse_magnetoresistance_at_100_T_nm_percent": {"r²SCAN": 0.027, "PBEsol": 0.027, "LAK": 0.027, "HSE06": 0.028}}, "structure_in_r²SCAN": {"conventional_cell": {"lengths_A": [5.6953, 3.2316, 6.5723], "angles_deg": [90.0, 90.0, 90.0]}, "primitive_vectors_A": [[5.6953, 0.0, 0.0], [0.0, 3.2316, 0.0], [0.0, 0.0, 6.5723]], "fractional_sites": [["W", 0.027, 0.25, 0.1748], ["W", 0.473, 0.75, 0.6748], ["W", 0.973, 0.75, 0.8252], ["W", 0.527, 0.25, 0.3252], ["Co", 0.1425, 0.25, 0.5583], ["Co", 0.3575, 0.75, 0.0583], ["Co", 0.8575, 0.75, 0.4417], ["Co", 0.6425, 0.25, 0.9417], ["B", 0.2707, 0.25, 0.8748], ["B", 0.2293, 0.75, 0.3748], ["B", 0.7293, 0.75, 0.1252], ["B", 0.7707, 0.25, 0.6252]]}, "notes_on_the_results": {"doubts": ["In HSE06 the program warned of a possible lower state, with a gap or unpaired spins, though true metals can get that warning too. None was searched for.", "In r²SCAN its bands' parts of the mean Hall coefficient for equal paths nearly cancel, so unequal scattering could change even its sign."]}, "run_times": ["r²SCAN relaxation of the crystal, with a search for lower electronic states, in our DFT code (12 atoms): 121 s on 32 vCPUs (AMD EPYC).", "r²SCAN Fermi sheets at 295 K, with their orbits in a magnetic field, in our DFT code (12 atoms): 175 s on 16 vCPUs (Intel Xeon).", "r²SCAN Fermi sheets at 0 K, with their orbits in a magnetic field, in our DFT code, 2 runs (12 atoms): 53 to 156 s each on 16 vCPUs (Intel Xeon).", "PBEsol Fermi sheets at 295 K, with their orbits in a magnetic field, in our DFT code (12 atoms): 71 s on 16 vCPUs (AMD EPYC).", "LAK Fermi sheets at 295 K, with their orbits in a magnetic field, in our DFT code (12 atoms): 96 s on 16 vCPUs (Intel Xeon).", "HSE06 Fermi sheets at 295 K, with their orbits in a magnetic field, in our DFT code (12 atoms): 348 s on 16 vCPUs (Intel Xeon).", "r²SCAN with spin–orbit coupling Fermi sheets at 295 K, with their orbits in a magnetic field, in our DFT code (12 atoms): 465 s on 16 vCPUs (Intel Xeon).", "r²SCAN with spin–orbit coupling Fermi sheets at 0 K, with their orbits in a magnetic field, in our DFT code (12 atoms): 185 s on 16 vCPUs (Intel Xeon)."]}